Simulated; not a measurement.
{"formula": "Gd5C6Cl3", "space_group": "C2/m", "property": "orbital make-up of the electronic states", "method": {"name": "r²SCAN, with Löwdin's projections of the states", "program": "our DFT code", "known_error": "In our tests on 61 crystals, our DFT code and VASP agreed within 0.05 eV on a centre and 1 point on a share nine times in ten, but another choice of orbitals often changes a share by 10 to 60% of itself, and typically moves a centre by 0.1 eV, or by 0.3 for an early metal's d and 0.7 for a metal's p."}, "notes": ["Our DFT code projects the states on free atoms' orbitals, made orthogonal by Löwdin's method, and our own script averages over energy, so counts and shares are approximate.", "A shell's centre is the mean energy of the middle 80% of its filled states, over all its element's atoms, and its marks are the means around their 10% and 90% points. Its count includes its share of the bonds, so a formally empty shell has one too.", "r²SCAN puts Gd's filled 4f states about 3 eV too high, and its empty ones too low.", "Energies are from the Fermi level, and states are counted down to −12 eV, or −17 for Gd 5d, C 2p and Cl 3p. A shell may have gaps between its marks, so its centre is a mean and needn't be a level. Weight in a distant band can pull a mark far out, and the centre too.", "Densities of states are of both spins, and are converged to about 5%, except beside narrow peaks and in dips. Those at the Fermi level are averaged over about 0.1 eV, so beside a steep edge they take in its tail.", "The rest of the states lies in shells that aren't named, such as most elements' outer s, or in no orbital, as between the atoms. Most metals' empty p shells aren't projected on, so their neighbours' counts and shares take in part of that weight.", "The d shell of Gd is wide enough to take in part of the neighbours' states, so its weight in the filled states and at the Fermi level can be too high.", "These states are calculated without spin–orbit coupling, which would split Gd 4f.", "The remaining notes are on the crystal's structure and ground state.", "r²SCAN can choose the wrong magnetic order in a metal."], "caution": "The crystal's structure or ground state is in some doubt; see the notes after the results.", "structure": {"cell": {"a": 21.648, "b": 3.737, "c": 15.361, "beta": 123.13}, "sites": [["Gd", "4i", 0.0053, 0, 0.1119], ["Gd", "4i", 0.0065, 0, 0.3973], ["Gd", "4i", 0.3273, 0, 0.1194], ["Gd", "4i", 0.3333, 0, 0.8914], ["Gd", "4i", 0.3368, 0, 0.3607], ["C", "4i", 0.1247, 0, 0.7274], ["C", "4i", 0.1249, 0, 0.9619], ["C", "4i", 0.1975, 0, 0.0182], ["C", "4i", 0.1969, 0, 0.7771], ["C", "4i", 0.4626, 0, 0.4713], ["C", "4i", 0.4629, 0, 0.9703], ["Cl", "4i", 0.1677, 0, 0.5096], ["Cl", "4i", 0.1715, 0, 0.2517], ["Cl", "4i", 0.4753, 0, 0.7311]], "relaxed_in": "r²SCAN", "starting_structure": "a calculated one from the Materials Project"}, "values": {"filled_shells": {"Gd 5d": {"electrons_per_atom": 1.8, "centre_eV": -3.93, "lower_mark_eV": null, "upper_mark_eV": -0.4}, "Gd 4f": {"electrons_per_atom": 7.1, "centre_eV": -5.42, "lower_mark_eV": -5.7, "upper_mark_eV": -5.0}, "C 2p": {"electrons_per_atom": 3.1, "centre_eV": null, "lower_mark_eV": null, "upper_mark_eV": -2.0}, "Cl 3p": {"electrons_per_atom": 5.4, "centre_eV": -5.61, "lower_mark_eV": -6.7, "upper_mark_eV": -4.5}}, "states_at_the_fermi_level_per_eV_per_atom": 0.24, "mean_states_per_eV_per_atom_in_ranges_from_the_fermi_level": {"−1.5 to 0 eV": 0.22, "−0.3 to 0 eV": 0.27, "0 to 0.3 eV": 0.27, "0 to 1.5 eV": 0.57}, "shares_at_the_fermi_level_percent": {"Gd 5d": 53, "C 2p": 33, "Gd 4f": 9, "Cl 3p": 2, "the rest": 3}, "states_at_the_fermi_level_per_eV_per_atom_of_its_element": {"Gd 5d": 0.36, "Gd 4f": 0.058, "C 2p": 0.18, "Cl 3p": 0.026}}, "ground_state": {"method": "r²SCAN", "program": "our DFT code", "energy_above_hull_meV_per_atom": 0, "magnetic_order": "ferrimagnetic", "kind_of_order_is_decided_in_this_method": false}, "notes_on_the_results": {"notes": ["Part of C 2p lies far down, among the s bands, which pull its lower mark down to −9.8 eV, and can pull its centre too, which comes out at −4.78 eV, so neither is given as a value.", "Part of Gd 5d lies far down, among the s bands, which pull its lower mark down to −8.9 eV, so that isn't given as a value.", "Within 1.5 eV of the Fermi level the density of states, per eV and atom and averaged over about 0.1 eV, is highest (2.73) at the upper end of that range. Within 1.5 eV of the Fermi level it is lowest (0.17) at −1.15 eV.", "The remaining notes are on the crystal's structure and ground state.", "The magnetic order is undecided, since the lowest states are too close to rank with confidence. Its opposed Gd moments are equal, as in an antiferromagnet, and it counts as ferrimagnetic only because no symmetry relates their sites."]}, "run_times": {"this_property": ["Our DFT code, r²SCAN single point with density of states, 2 runs (28 atoms, 18×18×18 k-mesh for the density of states, spin-polarised): 2.6 h (10×10×10 k-mesh) and 4.4 h (15×15×15 k-mesh) on 32 vCPUs (Intel Xeon)."]}}